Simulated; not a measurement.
{"formula": "La2Au3GaAl4", "space_group": "P-4m2", "property": "electron–phonon coupling and superconductivity", "method": {"name": "Harmonic phonons and their coupling to the electrons by linear response in r²SCAN, without spin–orbit coupling, and then the isotropic Eliashberg equations, with an assumed μ* of 0.13, the conventional value (arXiv:cond-mat/9604124), which we take at the phonons' root mean square energy", "program": "dft", "known_error": "In our tests on 39 superconductors it gave 0.3 to 5.5 times the measured transition temperature, and typically 1.3 times, on 20 its λ was typically 1.5 times the value inferred from experiment, and a few metals that hardly superconduct, or don't, got transitions of up to 12 K."}, "notes": ["The mesh of phonons stands for a supercell 12 Å wide. The electrons' smearing of 0.4 eV, with which the phonons were calculated, can hide a weak charge-density wave. For the sums over the Fermi surface, the phonons and their coupling were interpolated onto a much denser mesh.", "With an eighth of the points on the mesh for the Fermi surface, λ comes out within 1%. The full mesh's density of states is within 3% of the converged one. The phonons' own mesh wasn't refined. At q = (0, 0, 0.5), q = (0.5, 0, 0.5) and q = (0.5, 0.5, 0.5) in the reciprocal axes of the cell that is given, where a distortion would double the primitive cell, the phonons are merely interpolated, so an instability there could be missed.", "Spin–orbit coupling is left out, which may matter with Au.", "A transition temperature of zero means that none was found down to 0.1 K."], "structure": {"cell": {"a": 4.414, "c": 10.6}, "sites": [["La", "2g", 0, 0.5, 0.247], ["Au", "1a", 0, 0, 0], ["Au", "2g", 0, 0.5, 0.6283], ["Ga", "1b", 0.5, 0.5, 0], ["Al", "1c", 0.5, 0.5, 0.5], ["Al", "1d", 0, 0, 0.5], ["Al", "2g", 0, 0.5, 0.866]], "relaxed_in": "r²SCAN", "starting_structure": "a calculated one from the Alexandria database"}, "values": {"electron_phonon_coupling_lambda": 0.36, "lambda_by_the_element_that_moves": {"La": 0.08, "Au": 0.15, "Ga": 0.04, "Al": 0.1}, "three_lowest_branches_share_of_lambda_percent": 24, "most_strongly_coupled_share_of_the_zone_that_gives_half_of_lambda_percent": 42, "superconducting_temperature_K": 0.0, "superconducting_temperature_at_other_mu_star_K": {"0.10": 0.28, "0.16": 0}, "superconducting_temperature_anisotropic_K": 0.0, "sommerfeld_coefficient_with_phonon_enhancement_mJ_per_K2_per_mol_of_formula_units": 11, "states_of_both_spins_at_fermi_level_per_eV_per_atom": 0.35, "plasma_energy_eV": 4.8, "root_mean_square_fermi_speed_1e6_m_per_s": 0.72, "coupling_weighted_logarithmic_mean_phonon_energy_meV": 12, "coupling_weighted_root_mean_square_phonon_energy_meV": 18, "lambda_times_mean_square_phonon_energy_meV2": 120, "phonon_energy_below_which_half_of_lambda_lies_meV": 11, "highest_phonon_energy_meV": 39}, "ground_state": {"method": "r²SCAN", "program": "dft", "energy_above_hull_meV_per_atom": 0, "magnetic_order": "none"}, "run_times": {"this_property": ["r²SCAN single point, 2 runs (10 atoms): 10 s (75 k-points) and 35 s (432 k-points) on 4 vCPUs (Intel Xeon).", "r²SCAN relaxation (10 atoms, 196 k-points, 2 steps): 10 s on 16 vCPUs (Intel Xeon).", "r²SCAN DFPT electron–phonon coupling with its ground state, Boltzmann resistivity and Eliashberg equations (10 atoms, 216 k-points, 8-point q-mesh, 4,096-point fine k- and q-mesh): 30 min on 60 vCPUs (Intel Xeon).", "Together these used 30 vCPU-hours."]}}